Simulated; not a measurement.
{"formula": "NiPdAu2", "space_group": "P4/mmm", "property": "magnetic ground state among collinear orders", "method": {"name": "r²SCAN", "program": "dft", "known_error": "On metals of V to Ni other than oxides and halides in our tests, it told rightly whether a magnet has a net moment or is an antiferromagnet in 82 of 96, made strong magnets' net moments 14% too large on average, and gave moments to 13 of 22 that have no magnetic order. Its competing phases and elements may have used any of our builds. Put on one zero, their energies agreed within 0.13 meV per atom in nine of ten, but about one magnetic run in fifty ended in another state."}, "notes": ["The moments are spins alone, and a site's is that within a sphere whose radius is about 0.4 of its atom's shortest bond.", "The values with spin–orbit coupling rest on a further run, with no atom moved and the spins started along c. All the others leave it out.", "Plain r²SCAN's moments in the antiferromagnetic metals that we tested were about right where the measured ones are large, but 1 to 2 μB too high where those are about 2 μB or less. Plain r²SCAN also gives moments, small or large, to many metals that have no magnetic order."], "caution": "Some of these results are doubtful; see the notes after them.", "values": {"magnetic_order": "antiferromagnetic", "kind_of_order_is_decided_in_this_method": true, "net_moment_μB_per_formula_unit": 0.0, "site_moments_μB": {"Ni": [0.79, -0.79]}, "with_spin_orbit": {"sizes_of_spin_moments_μB": {"Ni": 0.77}}, "without_it_on_the_same_k_points": {"sizes_of_spin_moments_μB": {"Ni": 0.77}}, "list_of_orders": [{"order": "the ground state's order (spins opposed in half of the Ni–Ni pairs at 2.91 Å, all at 4.12 Å and all at 7.12 Å)", "energy_meV_per_magnetic_atom": -17.1}, {"order": "parallel spins", "energy_meV_per_magnetic_atom": 0}, {"order": "spins opposed in half of the Ni–Ni pairs at 2.91 Å, half at 4.12 Å and none at 7.12 Å", "energy_meV_per_magnetic_atom": 5.8}, {"order": "spins opposed in 1/4 of the Ni–Ni pairs at 2.91 Å, half at 4.12 Å and none at 7.12 Å", "energy_meV_per_magnetic_atom": 6.1}, {"order": "spins opposed in all of the Ni–Ni pairs at 2.91 Å, none at 4.12 Å and none at 7.12 Å", "energy_meV_per_magnetic_atom": 25}]}, "structure": {"cell": {"a": 2.9, "c": 7.204}, "sites": [["Ni", "1a", 0, 0, 0], ["Pd", "1b", 0, 0, 0.5], ["Au", "2h", 0.5, 0.5, 0.231]], "relaxed_in": "r²SCAN", "starting_structure": "a calculated one from the Alexandria database"}, "ground_state": {"method": "r²SCAN", "program": "dft", "energy_above_hull_meV_per_atom": 85}, "notes_on_the_results": {"notes": ["By their coarse meshes of k-points, the list's energies can be several meV off.", "Spins are opposed in half of the Ni–Ni pairs at 2.90 Å and in all at 4.10 Å. The spins form alternating (101) layers, 2.7 Å apart.", "This is the lowest state found from nine collinear starts. The list's distances and energies, per Ni, are from rougher runs with fewer k-points, on the structure relaxed from parallel spins. With the two compared states relaxed and with the full k-points, this state lies 17.6 meV per Ni below parallel spins. The list leaves out further states, from +6.7 up."]}}